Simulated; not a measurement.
{"material": "amorphous SiO₂/largely crystalline HfO₂ with an oxide layer of 75% Sn and 25% Al", "family": "dipole layers between amorphous silica and largely crystalline hafnia", "design": {"dopant": "Sn", "codopant": "Al", "share": 25}, "added_cations_1e14_per_cm2": {"Al": 1.81, "Sn": 5.44}, "method": "Learned potentials made this structure. NEP89 quenched the two films, and PET-MAD relaxed them, and then, with every mass set to 25 u, melted the middle of the stack at 5000 K, held it at 3200 K for 4.5 ps, cooled it to 1400 K in 9 ps and then to 100 K, and relaxed it. r²SCAN at 500 eV (PAW, Γ point, dipole correction) then relaxed it for up to 12 steps, towards 0.12 eV/Å. Atoms tagged 0 stayed where the potentials put them, and those tagged 2 moved as one body. The undoped stacks' and crystalline oxides' values were calculated beforehand in the DFT code, with the same PAW files. A threshold shift is the vacuum step of a blank, which is the same stack with a layer of HfO₂, less this stack's.", "check_against_measurements": "This method missed its check: for six elements, differences between mean shifts were 0.32 V off, where 0.25 was allowed and predicting no change gives 0.44. That supports a large change's direction, and not its size. The other quantities are unchecked. Measured with Al alone, in other stacks: +40 mV for each 10¹⁴/cm² (Suarez-Segovia et al., IEEE Electron Device Letters), and +0.12 V for 0.56 nm of its oxide (Zheng et al., IEEE Transactions on Electron Devices, 2022). No measured shift was compared for Sn.", "limits": "There is no silicon channel, gate metal or fixed charge, and the layer was put at the interface by hand. The potentials have no explicit long-range electrostatics. PET-MAD's energies favour large dipoles more than r²SCAN's do, so it probably exaggerates differences between layers. The slab's free faces can set its gap. The melt's height is fixed by an assumed volume for each oxide, which the added thickness mostly repeats.", "note": "This is one small glass. Its step scatters from glass to glass by 0.6 to 1.2 V, depending on the layer, so only the mean of many is a prediction. A state's shares are as the DFT code divides it among the atoms, and another division would give other shares.", "zero_of_the_shifts": "The blank only adds HfO₂ to HfO₂, which should shift nothing, yet its vacuum step lies 0.26 ± 0.05 V from that of the stack with no layer, for an unknown cause. So the zero of these shifts is unsure by about that much, and those from the blank were mostly more negative than the measured ones.", "threshold_shift_of_all_cells_V": {"mean": 0.015, "standard_error": 0.067, "cells": 117, "mean_from_the_stack_with_no_layer": 0.282}, "r2SCAN": {"vacuum_step_hafnia_less_silica_eV": -1.737, "slab_gap_eV": 2.684, "highest_filled_state_shares": {"O": 0.53, "Si": 0.0, "Hf": 0.04, "Sn": 0.43, "Al": 0.0}, "lowest_empty_state_shares": {"O": 0.55, "Si": 0.03, "Hf": 0.02, "Sn": 0.38, "Al": 0.01}, "threshold_shift_V": 0.821, "largest_force_left_eV_per_angstrom": 0.09, "dopants": {"Al": {"effective_coordination_number": 4.07, "oxygen_bond_angstrom": 1.78, "share_of_its_oxygens_on_Si": 0.12, "share_of_its_oxygens_on_Hf": 0.62}, "Sn": {"effective_coordination_number": 4.48, "oxygen_bond_angstrom": 2.032, "share_of_its_oxygens_on_Si": 0.39, "share_of_its_oxygens_on_Hf": 0.43}}, "Si_O_Si_bridges": 43, "oxygens_on_one_Si": 10, "O_O_bonds": 1}, "structure_from_the_learned_potentials": {"cell_angstrom": [10.5, 10.5, 29.0], "elements": "O O O O O O O O O O Si O O Si O Si O Si Si Si O O Si O Si Si O O O O O O O O O Si Si Si Si O O O O Si Si Si Si O O O O O O Si O Si Si Si O Si Si O O O Si O O O O O O O O O Hf O O Hf O O O O Hf Hf O Hf Hf O O O O O O O Hf Hf Hf O O O Hf O O O O Hf O O O O O Hf Hf O O O O Hf O O O Hf Hf O O Hf Hf O O O Hf O Hf O O Hf Hf O Hf O Hf O O O O Sn O O O Sn O O O Al O O Sn O O O O O Sn Sn Al O Sn", "tags": "11111101011001100110110011000111111010000000110010101101010001010100000021221212222211112112111112211221111222121222221121212211222221111121221111111111111111111111111", "positions_angstrom": [[2.263, 5.03, 11.899], [4.665, 4.094, 12.429], [9.571, 10.195, 10.801], [1.49, 0.514, 9.87], [0.668, 6.679, 10.579], [9.743, 3.448, 13.31], [4.453, 9.65, 6.771], [9.91, 0.768, 13.178], [8.537, 1.467, 6.322], [8.591, 6.929, 10.84], [3.565, 4.324, 11.258], [7.376, 3.233, 5.009], [0.946, 4.693, 7.011], [5.48, 3.14, 13.484], [5.722, 0.207, 10.623], [6.876, 3.673, 8.933], [5.668, 2.308, 6.534], [5.904, 0.276, 12.232], [1.752, 2.105, 10.267], [7.638, 4.477, 6.05], [7.161, 4.496, 10.284], [7.017, 2.086, 9.349], [7.037, 1.801, 5.794], [3.736, 7.984, 8.83], [0.26, 2.145, 12.995], [0.018, 10.336, 9.511], [4.227, 7.091, 6.423], [0.634, 2.072, 6.602], [2.06, 8.692, 6.904], [9.222, 8.632, 12.809], [3.149, 2.799, 10.783], [3.971, 5.433, 10.106], [7.506, 0.126, 12.495], [0.664, 2.305, 11.447], [2.352, 7.84, 12.218], [10.15, 5.696, 7.035], [8.346, 7.338, 12.404], [1.544, 3.213, 7.34], [5.978, 0.838, 9.181], [6.539, 0.26, 5.417], [0.088, 8.867, 8.737], [5.784, 6.479, 8.4], [7.687, 3.846, 7.548], [4.573, 2.698, 7.66], [5.279, 7.895, 12.509], [4.66, 6.822, 9.572], [0.469, 8.68, 7.155], [9.09, 5.178, 5.91], [5.174, 7.526, 10.931], [5.279, 3.87, 8.575], [5.074, 9.497, 12.774], [10.352, 9.984, 6.379], [1.545, 2.177, 13.936], [9.057, 10.189, 12.329], [9.738, 0.863, 8.509], [1.533, 6.478, 11.946], [5.798, 6.813, 6.792], [9.761, 6.005, 10.117], [4.536, 1.378, 8.616], [9.944, 0.983, 6.909], [3.575, 8.362, 7.241], [6.842, 7.608, 12.814], [6.461, 5.6, 5.963], [1.034, 8.959, 14.684], [6.073, 9.755, 6.634], [5.323, 1.585, 12.979], [9.519, 5.755, 8.528], [6.605, 8.215, 6.482], [3.15, 3.108, 6.999], [6.627, 10.364, 8.05], [1.504, 2.949, 8.928], [10.481, 7.232, 6.638], [4.683, 1.306, 22.173], [8.18, 2.193, 18.375], [1.181, 8.027, 23.563], [1.178, 9.281, 21.98], [6.272, 7.879, 19.93], [6.429, 5.443, 22.463], [2.92, 10.32, 20.364], [1.183, 6.556, 22.175], [6.429, 4.068, 23.933], [8.177, 9.283, 21.98], [9.93, 5.444, 22.463], [4.682, 2.776, 23.565], [9.704, 0.061, 16.642], [1.325, 3.895, 19.816], [10.077, 1.3, 18.46], [9.97, 5.164, 20.331], [8.18, 6.558, 22.173], [5.149, 3.381, 15.05], [1.284, 0.049, 18.435], [1.183, 4.03, 21.983], [6.359, 5.226, 20.291], [6.44, 10.445, 20.387], [3.698, 7.668, 17.122], [1.133, 9.074, 19.74], [3.012, 1.146, 18.501], [2.932, 1.628, 23.99], [2.93, 4.069, 23.941], [8.621, 5.88, 13.196], [8.261, 3.681, 19.879], [9.926, 1.629, 23.99], [2.932, 6.879, 23.991], [8.412, 8.283, 15.662], [3.012, 1.169, 16.53], [6.594, 6.346, 18.57], [4.891, 2.518, 18.013], [6.43, 9.319, 23.938], [8.181, 1.311, 22.164], [4.68, 6.558, 22.171], [3.12, 8.112, 19.042], [9.928, 0.193, 22.464], [4.674, 3.939, 19.811], [6.429, 6.877, 23.99], [9.93, 6.879, 23.989], [4.686, 9.282, 21.978], [4.677, 4.031, 21.982], [2.93, 0.193, 22.463], [5.675, 7.623, 17.22], [1.11, 5.299, 18.309], [1.179, 1.306, 22.18], [4.67, 9.142, 19.946], [4.682, 8.027, 23.563], [9.83, 10.378, 20.095], [2.931, 9.32, 23.932], [8.18, 2.777, 23.559], [6.419, 1.22, 18.749], [6.394, 2.694, 20.138], [8.18, 4.035, 21.977], [6.435, 1.626, 23.988], [8.179, 8.028, 23.564], [9.929, 4.071, 23.934], [6.433, 0.191, 22.462], [3.047, 2.638, 19.904], [3.596, 8.949, 15.756], [9.9, 6.425, 18.701], [8.145, 9.0, 19.826], [0.454, 4.008, 15.76], [1.18, 2.779, 23.567], [5.028, 5.033, 17.925], [2.931, 5.441, 22.468], [9.925, 9.32, 23.935], [9.99, 7.844, 20.178], [8.233, 5.063, 18.388], [10.055, 2.678, 20.026], [1.62, 2.33, 15.9], [1.216, 2.551, 18.144], [4.42, 7.141, 13.642], [2.83, 3.955, 16.489], [2.669, 7.959, 14.229], [8.236, 7.559, 18.363], [0.548, 8.078, 17.922], [7.059, 3.481, 13.283], [4.559, 3.708, 16.669], [0.802, 6.348, 13.422], [10.342, 6.345, 16.115], [8.228, 4.169, 11.937], [9.783, 4.558, 10.839], [3.006, 5.113, 20.339], [10.218, 1.402, 16.336], [4.727, 10.446, 18.434], [7.61, 10.094, 18.203], [10.29, 8.511, 16.082], [6.833, 9.393, 16.188], [1.527, 5.232, 16.593], [2.565, 6.524, 15.933], [10.086, 5.196, 14.429]]}, "structure_after_r2SCAN": {"cell_angstrom": [10.5, 10.5, 29.0], "elements": "O O O O O O O O O O Si O O Si O Si O Si Si Si O O Si O Si Si O O O O O O O O O Si Si Si Si O O O O Si Si Si Si O O O O O O Si O Si Si Si O Si Si O O O Si O O O O O O O O O Hf O O Hf O O O O Hf Hf O Hf Hf O O O O O O O Hf Hf Hf O O O Hf O O O O Hf O O O O O Hf Hf O O O O Hf O O O Hf Hf O O Hf Hf O O O Hf O Hf O O Hf Hf O Hf O Hf O O O O Sn O O O Sn O O O Al O O Sn O O O O O Sn Sn Al O Sn", "tags": "11111101011001100110110011000111111010000000110010101101010001010100000021221212222211112112111112211221111222121222221121212211222221111121221111111111111111111111111", "positions_angstrom": [[2.358, 4.939, 11.996], [4.828, 3.993, 12.236], [9.566, 10.18, 10.774], [1.518, 0.466, 9.807], [0.879, 6.568, 10.436], [9.823, 3.363, 13.236], [4.453, 9.65, 6.771], [9.911, 0.703, 13.154], [8.537, 1.467, 6.322], [8.794, 6.891, 10.852], [3.599, 4.262, 11.208], [7.376, 3.233, 5.009], [0.946, 4.693, 7.011], [5.618, 2.992, 13.258], [5.75, 0.118, 10.583], [6.876, 3.673, 8.933], [5.668, 2.308, 6.534], [5.916, 0.142, 12.187], [1.752, 2.053, 10.225], [7.638, 4.477, 6.05], [7.247, 4.549, 10.219], [7.001, 2.095, 9.386], [7.037, 1.801, 5.794], [3.736, 7.984, 8.83], [0.293, 2.041, 12.9], [0.021, 10.328, 9.495], [4.227, 7.091, 6.423], [0.634, 2.072, 6.602], [2.06, 8.692, 6.904], [9.361, 8.581, 12.786], [3.137, 2.741, 10.769], [3.899, 5.42, 10.065], [7.509, -0.021, 12.484], [0.592, 2.212, 11.335], [2.524, 7.702, 12.151], [10.15, 5.696, 7.035], [8.501, 7.265, 12.403], [1.544, 3.213, 7.34], [5.978, 0.838, 9.181], [6.539, 0.26, 5.417], [0.088, 8.867, 8.737], [5.784, 6.479, 8.4], [7.687, 3.846, 7.548], [4.573, 2.698, 7.66], [5.426, 7.772, 12.427], [4.642, 6.791, 9.541], [0.469, 8.68, 7.155], [9.09, 5.178, 5.91], [5.291, 7.423, 10.865], [5.279, 3.87, 8.575], [5.084, 9.351, 12.713], [10.352, 9.984, 6.379], [1.68, 2.016, 13.689], [9.077, 10.117, 12.304], [9.738, 0.863, 8.509], [1.63, 6.393, 11.878], [5.798, 6.813, 6.792], [9.911, 5.97, 10.079], [4.536, 1.378, 8.616], [9.944, 0.983, 6.909], [3.575, 8.362, 7.241], [6.995, 7.615, 12.724], [6.461, 5.6, 5.963], [1.348, 8.929, 14.542], [6.073, 9.755, 6.634], [5.274, 1.434, 12.905], [9.519, 5.755, 8.528], [6.605, 8.215, 6.482], [3.15, 3.108, 6.999], [6.627, 10.364, 8.05], [1.504, 2.949, 8.928], [10.481, 7.232, 6.638], [5.02, 1.067, 21.828], [8.51, 2.006, 18.047], [1.518, 7.788, 23.218], [1.515, 9.042, 21.634], [6.607, 7.668, 19.594], [6.767, 5.203, 22.117], [3.263, 10.084, 20.016], [1.52, 6.316, 21.83], [6.766, 3.828, 23.587], [8.514, 9.044, 21.635], [10.267, 5.205, 22.117], [5.02, 2.536, 23.219], [9.94, -0.108, 16.361], [1.639, 3.686, 19.481], [10.39, 1.099, 18.155], [10.281, 4.94, 19.98], [8.517, 6.319, 21.827], [5.439, 3.346, 14.813], [1.608, -0.129, 18.123], [1.521, 3.79, 21.638], [6.702, 4.998, 19.93], [6.78, 10.236, 20.046], [4.081, 7.239, 16.872], [1.466, 8.861, 19.4], [3.338, 0.932, 18.144], [3.269, 1.388, 23.645], [3.267, 3.829, 23.596], [8.599, 5.751, 13.174], [8.587, 3.482, 19.532], [10.263, 1.39, 23.645], [3.27, 6.64, 23.645], [8.662, 8.085, 15.392], [3.322, 1.018, 16.187], [6.953, 6.163, 18.236], [5.241, 2.411, 17.697], [6.767, 9.08, 23.593], [8.518, 1.072, 21.819], [5.018, 6.318, 21.826], [3.516, 7.861, 18.71], [10.265, -0.046, 22.118], [4.99, 3.743, 19.491], [6.766, 6.637, 23.644], [10.268, 6.64, 23.643], [5.024, 9.043, 21.632], [5.015, 3.791, 21.636], [3.267, -0.046, 22.117], [6.075, 7.435, 16.875], [1.473, 5.129, 18.02], [1.517, 1.066, 21.834], [5.02, 8.954, 19.598], [5.019, 7.788, 23.217], [10.16, 10.16, 19.76], [3.268, 9.081, 23.586], [8.518, 2.538, 23.214], [6.751, 1.043, 18.417], [6.721, 2.476, 19.826], [8.518, 3.796, 21.632], [6.772, 1.387, 23.642], [8.517, 7.788, 23.218], [10.266, 3.831, 23.589], [6.77, -0.049, 22.117], [3.367, 2.428, 19.544], [3.926, 8.696, 15.698], [10.236, 6.227, 18.355], [8.483, 8.796, 19.494], [0.712, 3.868, 15.502], [1.518, 2.539, 23.222], [5.223, 4.98, 17.59], [3.268, 5.201, 22.122], [10.263, 9.081, 23.59], [10.337, 7.626, 19.863], [8.559, 4.855, 18.023], [10.376, 2.462, 19.717], [1.886, 2.172, 15.63], [1.502, 2.37, 17.807], [4.635, 6.946, 13.552], [3.102, 3.785, 16.201], [2.949, 7.89, 14.113], [8.58, 7.366, 18.052], [0.869, 7.917, 17.623], [7.204, 3.104, 12.943], [4.822, 3.588, 16.396], [0.67, 6.34, 13.205], [10.532, 6.184, 15.972], [8.345, 4.109, 11.81], [9.928, 4.517, 10.789], [3.338, 4.896, 20.006], [10.512, 1.197, 16.035], [5.068, 10.304, 18.114], [7.919, 9.889, 17.872], [10.528, 8.372, 15.822], [7.08, 9.206, 15.898], [1.806, 5.042, 16.296], [2.761, 6.344, 15.606], [10.18, 5.075, 14.306]]}, "run_times": ["melt and quench of 2 cells with the learned potential PET-MAD, 64 runs (167 atoms): 3,048 to 6,376 s each on 4 vCPUs (AMD EPYC, Intel Xeon).", "r²SCAN relaxation, 128 runs (167 atoms): 121 to 1,069 s each on 16 vCPUs (AMD EPYC, Intel Xeon).", "HSE06 single point, 2 runs (167 atoms): 649 to 962 s each on 16 vCPUs (Intel Xeon)."]}